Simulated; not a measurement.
{"formula": "ZnGaON", "space_group": "Pca2_1", "property": "doping limits", "method": {"name": "r²SCAN supercells of the charged native defects, at one k-point, corrected for their size, and set against HSE06's band edges", "program": "VASP 6.6.1, with our DFT code for the band edges and the permittivity, and pydefect 0.10.1 for the correction", "known_error": "Where two crystals' limits differed by 0.75 eV or more, the one with the lower value had reached the higher measured carrier density in 26 of 26 p-type pairs, mostly against three oxides, and 36 of 47 n-type ones, and in wide gaps the limits can be too hopeful by 0.7 eV or more."}, "notes": ["The limits are from vacancies of Zn, Ga, O and N; interstitial Zn, Ga, O and N; the antisites O on N, O on Zn, O on Ga, N on Zn, N on Ga, Zn on O, Zn on N, Ga on O, Ga on N, Ga on Zn, N on O and Zn on Ga. Net charges are in brackets, with any spin. With its electrons paired, each is taken at its usual charges, or, if it has none, at growing charges of both signs, up to one that is too great for it, and beyond 4 only as far as its ions' full charges lead. Unpaired electrons are tried where one of those states has a level for them. A listed state needn't be the defect's stable one anywhere in the gap, and at a high charge may include carriers that the host traps beside it. The supercell has 64 atoms, and its images lie 10.0 Å apart. There, at one mean-value k-point, away from Γ, VASP relaxed 164 defect structures with PBEsol, and then, with r²SCAN, each defect's best at each charge that it held. A relaxation stops, often at its first step in the second functional, once it is predicted to gain under 4 meV more in the first or 8 meV in the second, and that gain is counted. One that runs out of steps may have up to 50 meV left. The size correction (after Kumagai and Oba) uses a static permittivity of 9.0 to 10.6 by axis.", "A limit is the Fermi level at which the first of these native defects costs nothing, and says nothing of whether a dopant dissolves or is shallow.", "The remaining notes are on the crystal's structure and ground state.", "The gap of an oxide of Zn, Cd, In or tetravalent Sn in r²SCAN is often half the real one."], "caution": "Some of these results are doubtful; see the notes after them.", "structure": {"cell": {"a": 5.561, "b": 6.41, "c": 5.206}, "sites": [["Zn", "4a", 0.0792, 0.1336, 0], ["Ga", "4a", 0.0876, 0.6168, 0.0008], ["O", "4a", 0.0735, 0.1325, 0.3904], ["N", "4a", 0.0905, 0.6184, 0.3694]], "relaxed_in": "r²SCAN", "starting_structure": "a calculated one from the Open Quantum Materials Database"}, "values": {"host_band_gap_eV": 2.68, "p_type_limit_above_valence_band_eV": 1.91, "n_type_limit_below_conduction_band_eV": -0.43, "growth_for_these_limits": "the one that needs the least gas"}, "ground_state": {"method": "r²SCAN", "program": "our DFT code", "energy_above_hull_meV_per_atom": 10, "magnetic_order": "none"}, "notes_on_the_results": {"notes": ["Aligned by the mean electrostatic potential, HSE06's valence-band top lies 0.64 eV below r²SCAN's, and its conduction-band bottom 0.32 eV above r²SCAN's, whose gap is 1.72 eV with the supercell's settings. The chemical potentials are bounded by the crystal's competing phases, calculated in our DFT code with r²SCAN at 0 K, and by N₂ and O₂ at 1000 K and 1 bar, with free energies from CODATA and the NIST-JANAF tables. Any lower form of its own formula is ignored.", "p-type limit: 1.91 eV, counted from the valence-band top into the gap. With the Fermi level there, Ga on Zn (+) costs nothing. This is with chemical potentials, counted from the elements at 0 K, of 0.00 eV for Zn, −0.50 eV for Ga, −3.27 eV for O and −0.81 eV for N, in equilibrium with elemental Zn, solid GaN from the Materials Project, solid ZnO from the Materials Project and solid ZnGa₂O₄ from the Materials Project. By these energies the crystal can't form from N₂ and O₂ at 1000 K and 1 bar (−1.03 eV for N and −1.10 eV for O), so the growth that needs the least of those gases is taken, whether or not it is the best. For p-type doping it is usually the worst.", "In that growth, with the Fermi level at the valence-band top, the formation energies, in the order in which the donors would pin it, are −1.91 eV for Ga on Zn (+), −1.85 eV for O on N (+), −1.21 eV for the O vacancy (2+), −1.24 eV for the N vacancy (3+), −0.85 eV for Zn on N (3+), −1.09 eV for Ga on N (4+), −0.52 eV for the N vacancy (2+, spin 1/2), −0.71 eV for Ga on O (3+), −0.39 eV for interstitial Zn (2+), −0.43 eV for interstitial Ga (3+), −0.26 eV for Zn on O (2+), −0.44 eV for Zn on N (4+, spin 1/2), −0.11 eV for Zn on O (3+, spin 1/2), −0.14 eV for Zn on O (4+), 0.00 eV for the N vacancy (+), 0.13 eV for Zn on N (5+), 0.14 eV for Ga on O (5+), 0.46 eV for Ga on O (4+, spin 1/2), 0.13 eV for the O vacancy (+, spin 1/2), 1.38 eV for Ga on N (3+, spin 1/2), 1.76 eV for interstitial N (3+), 1.21 eV for interstitial Ga (2+, spin 1/2), 1.34 eV for Ga on O (2+, spin 1/2), 1.57 eV for Zn on N (2+, spin 1/2), 2.04 eV for interstitial N (2+, spin 1/2), 2.58 eV for Ga on N (2+), 5.64 eV for N on Zn (3+), 4.07 eV for N on Ga (2+), 2.20 eV for Zn on O (+, spin 1/2), 2.57 eV for interstitial Zn (+, spin 1/2), 2.58 eV for interstitial Ga (+), 5.44 eV for N on Zn (2+, spin 1/2), 2.81 eV for interstitial N (+, spin 1), 3.29 eV for Ga on O (+), 3.54 eV for Zn on N (+), 7.25 eV for O on Zn (2+), 8.76 eV for O on Ga (2+, spin 1/2), 4.49 eV for N on Zn (+), 4.64 eV for Ga on N (+, spin 1/2), 5.35 eV for N on Ga (+, spin 1/2), 7.19 eV for O on Zn (+, spin 1/2) and 8.82 eV for O on Ga (+). Where a defect costs more at a greater charge, by these energies it never takes that charge with the Fermi level in the gap. For Ga on N (6+) there is only a rough estimate from PBEsol, by which it would pin the Fermi level later. Ga on Zn (+) has 3 O at 1.89 to 1.92 Å and 1 N at 1.90 Å, where Zn had 1 N at 1.97 Å and 3 O at 1.99 to 2.03 Å.", "n-type limit: −0.43 eV, counted from the conduction-band bottom into the gap, and so inside the band. Only with the Fermi level there would N on O (−) cost nothing. This is in the same growth.", "In that growth, with the Fermi level at the conduction-band bottom, the formation energies, in the order in which the acceptors would pin it, are 0.43 eV for N on O (−), 0.60 eV for Zn on Ga (−), 2.31 eV for the Zn vacancy (2−), 5.63 eV for the Ga vacancy (3−), 4.12 eV for interstitial O (2−), 7.10 eV for interstitial N (3−), 10.41 eV for Zn on O (4−), 7.91 eV for N on Zn (3−), 8.09 eV for Ga on O (3−), 5.44 eV for the Ga vacancy (2−, spin 1/2), 8.34 eV for Zn on O (3−, spin 1/2), 8.55 eV for Zn on N (3−), 6.07 eV for O on Zn (2−), 9.30 eV for O on Ga (3−), 3.11 eV for the Zn vacancy (−, spin 1/2), 6.25 eV for interstitial N (2−, spin 1/2), 6.47 eV for N on Zn (2−, spin 1/2), 3.32 eV for the N vacancy (−), 6.68 eV for Ga on O (2−, spin 1/2), 6.68 eV for Ga on N (2−), 6.76 eV for Zn on O (2−), 7.25 eV for Zn on N (2−, spin 1/2), 8.82 eV for N on Ga (2−), 8.87 eV for O on Ga (2−, spin 1/2), 4.86 eV for interstitial N (−), 4.89 eV for interstitial O (−, spin 1/2), 5.67 eV for Zn on O (−, spin 1/2), 5.91 eV for Ga on O (−), 6.11 eV for N on Zn (−), 6.19 eV for Ga on N (−, spin 1/2), 6.38 eV for Zn on N (−), 6.45 eV for O on Zn (−, spin 1/2), 7.58 eV for N on Ga (−, spin 1/2) and 8.82 eV for O on Ga (−). Where a defect costs more at a greater charge, by these energies it never takes that charge with the Fermi level in the gap. N on O (−) has 1 Ga at 1.89 Å and 3 Zn at 1.91 to 1.94 Å, where O had 1 Ga at 1.93 Å and 3 Zn at 1.99 to 2.03 Å.", "HSE06 often falls short in a gap this wide. DD-RSH-CAM, a hybrid whose exact exchange follows the crystal's screening in r²SCAN, puts the band edges 3.4 eV apart, by our DFT code and without spin–orbit coupling. In oxides that is often 0.5 eV or more too wide. With its edges in place of HSE06's, the same defects would give a p-type limit of 2.53 eV and an n-type limit of −0.32 eV. In our tests on four oxides and nitrides, published n-type limits lay within about 0.2 eV of DD-RSH-CAM's, and three p-type ones between the two hybrids'.", "O on Zn (4+), O on Zn (3+), O on Ga (3+), N on Ga (4+) and N on Ga (3+) are left out, since each doesn't hold that charge here, and takes electrons from the valence band or from distant atoms. The N vacancy (3−), the N vacancy (2−), O on Zn (4−), O on Zn (3−), O on Ga (5−), O on Ga (4−), N on Zn (5−), N on Zn (4−), N on Ga (4−), N on Ga (3−), Ga on N (4−), Ga on N (3−) and Ga on Zn (−) are left out, since each doesn't hold that charge here, and gives electrons to the conduction band or to distant atoms. Whether a defect holds a charge was tested only in PBEsol or r²SCAN, so a state that is left out might be held with the Fermi level between r²SCAN's band edge and HSE06's. The n-type limit lies beyond r²SCAN's own band edge, so such a state could pin the Fermi level sooner. A hole or an electron in a wide orbital that is made of a band's own states is taken to move with that band's edge from r²SCAN to HSE06. The formation energies above include that change, which is 0.32 eV for interstitial Zn (+, spin 1/2) and 0.64 eV for O on Ga (2+, spin 1/2).", "The remaining notes are on the crystal's structure and ground state.", "The crystal lies 10 meV per atom above another structure of this formula, one from our own calculations in space group P3m1."]}, "run_times": {"this_property": ["Our DFT code, r²SCAN single point (16 atoms, 48 k-points): 11 s on 4 vCPUs (AMD EPYC).", "Our DFT code, HSE06 single point (16 atoms, 54 k-points): 50 s on 16 vCPUs (AMD EPYC).", "Our DFT code, r²SCAN single point with band energies (16 atoms, 108 k-points, bands at 4 k-points): 19 s on 4 vCPUs (AMD EPYC).", "Our DFT code, r²SCAN DFPT Γ-point phonons, permittivity and Born charges with their ground state (16 atoms, 96 k-points, further k-points of its own for the field's response): 70 s on 16 vCPUs (AMD EPYC).", "pydefect, finite-size charge corrections, 241 runs: 2 to 4 s each on 4 vCPUs (AMD EPYC), summing to 10 min.", "Our DFT code, r²SCAN DFPT permittivity and Born charges with their ground state (16 atoms, 96 k-points, further k-points of its own for the field's response): 44 s on 16 vCPUs (AMD EPYC).", "Our DFT code, RPA@r²SCAN dielectric matrix at one q-point with its ground state (16 atoms, 2 k-points, 774 empty bands, 150 eV screening cutoff): 12 s on 16 vCPUs (AMD EPYC).", "Our DFT code, DD-RSH-CAM single point (16 atoms, 54 k-points): 60 s on 16 vCPUs (AMD EPYC).", "Its runs, timed or not, include those on the perfect crystal, and any on an element, but not those behind its hull of competing phases."]}}